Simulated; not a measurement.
{"formula": "Tm2Si2O7", "space_group": "C2/m", "property": "elastic stiffness", "method": {"name": "r²SCAN, from the stresses under strains of about 1% with the atoms relaxed, at 0 K", "program": "our DFT code", "known_error": "In our tests of r²SCAN on semiconductors and insulators without moments, the bulk modulus was typically 6% from the measured one (167 crystals), and the shear modulus 4%, mostly too high (57)."}, "notes": ["The constants are the independent ones, in Voigt's notation, with x along a and y in the plane of a and b.", "The first three moduli are a polycrystal's, as Hill's means of Reuss's and Voigt's bounds, and they give the sound speeds and the Debye temperature. The hydrostatic bulk modulus is a single crystal's, in the limit of zero pressure. The minimum conductivity is Cahill's estimate of what vibrations alone would carry in the same solid fully disordered, at high temperature, and isn't the crystal's.", "An elastically stable crystal can still have unstable vibrations.", "With 4f held in the core, any softening from those electrons' order or their response to a strain is left out. In our tests on 19 such crystals of trivalent lanthanides, eight of them elements, the bulk modulus was typically 4% from the measured one.", "The remaining notes are on the crystal's structure and ground state.", "Tm is calculated as trivalent, with its 4f electrons held in the core, so their moment and levels are left out. Its PAW file is pslibrary's, regenerated with an added f projector that was set by agreement with VASP.", "Tm's empty 4f level may really lie below the conduction band, and narrow the gap.", "The gap in r²SCAN is usually too narrow, unless a real 4f level lies inside it."], "values": {"bulk_modulus_GPa": 160, "shear_modulus_GPa": 69.7, "young_modulus_GPa": 183, "poisson_ratio": 0.31, "elastically_stable": true, "elastic_constants_GPa": {"C11": 331, "C12": 98.2, "C13": 119, "C22": 218, "C23": 132, "C33": 226, "C44": 89.0, "C55": 93.6, "C66": 60.3, "C15": -21.9, "C25": 42.7, "C35": 15.1, "C46": 27.6}, "density_g_per_cm3": 6.08, "hydrostatic_bulk_modulus_GPa": 156, "bulk_modulus_bounds_GPa": [156, 164], "shear_modulus_bounds_GPa": [62.4, 76.9], "universal_anisotropy_index": 1.2, "bulk_over_shear_modulus": 2.3, "young_moduli_along_x_y_z_GPa": [246, 122, 134], "linear_compressibilities_along_x_y_z_per_TPa": [1.28, 3.05, 2.06], "longitudinal_sound_speed_km_per_s": 6.45, "transverse_sound_speed_km_per_s": 3.39, "mean_sound_speed_km_per_s": 3.79, "debye_temperature_K": 485, "minimum_lattice_thermal_conductivity_W_per_m_K": 1.4}, "measured": ["Measured: density 5.82 g/cm³ (type C (monoclinic), powder, 293 K, pycnometer).", "Measured: density 5.91 g/cm³ (type C (monoclinic), powder, X-ray density)."], "structure": {"cell": {"a": 6.773, "b": 8.844, "c": 4.718, "beta": 102.02}, "sites": [["Tm", "4g", 0, 0.3073, 0], ["Si", "4i", 0.2201, 0, 0.4117], ["O", "2c", 0, 0, 0.5], ["O", "4i", 0.384, 0, 0.7162], ["O", "8j", 0.2366, 0.1513, 0.2199]], "relaxed_in": "r²SCAN", "starting_structure": "a measured one from the Crystallography Open Database"}, "ground_state": {"method": "r²SCAN", "program": "our DFT code", "energy_above_hull_meV_per_atom": 0, "magnetic_order_without_4f_moments": "none"}, "run_times": {"this_property": ["Our DFT code, r²SCAN relaxation in a fixed cell for the elastic constants, 9 runs (11 atoms, 144 k-points): from 7 s to 21 s (both of those: 5 steps) on 16 vCPUs (AMD EPYC), summing to 1.8 min."]}}